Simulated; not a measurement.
{"formula": "YCrS3", "space_group": "Pnma", "property": "magnetic ground state among collinear orders", "method": {"name": "r²SCAN", "program": "dft", "known_error": "On insulators without a U in our tests, it told rightly whether a magnet has a net moment or is an antiferromagnet in 124 of 135, missed measured ordered moments by 0.4 μB on average, and gave an order to 9 of 22 that really have none. Its competing phases and elements may have used one too. Put on one zero, their energies agreed within 0.13 meV per atom in nine of ten, but about one magnetic run in fifty ended in another state."}, "notes": ["The moments are spins alone, and a site's is that within a sphere whose radius is about 0.4 of its atom's shortest bond."], "caution": "Some of these results are doubtful; see the notes after them.", "structure": {"cell": {"a": 6.785, "b": 9.063, "c": 6.201}, "sites": [["Y", "4c", 0.1023, 0.25, 0.4594], ["Cr", "4a", 0, 0, 0], ["S", "4c", 0.4679, 0.25, 0.6268], ["S", "8d", 0.1876, 0.5582, 0.6778]], "relaxed_in": "r²SCAN", "starting_structure": "a calculated one from the Alexandria database"}, "values": {"magnetic_order": "ferromagnetic", "kind_of_order_is_decided_in_this_method": false, "net_moment_μB_per_formula_unit": 3.0, "magnetisation_T": 0.37, "site_moments_μB": {"Cr": 2.73}, "list_of_orders": [{"order": "parallel spins", "energy_meV_per_magnetic_atom": 0}, {"order": "spins opposed in none of the Cr–Cr pairs at 4.53 Å, half at 4.60 Å and none at 6.79 Å", "energy_meV_per_magnetic_atom": 1.0}, {"order": "spins opposed in none of the Cr–Cr pairs at 4.53 Å, half at 4.60 Å and all at 6.79 Å", "energy_meV_per_magnetic_atom": 1.1}, {"order": "spins opposed in none of the Cr–Cr pairs at 4.53 Å, all at 4.60 Å and none at 6.79 Å", "energy_meV_per_magnetic_atom": 1.3}, {"order": "spins opposed in all of the Cr–Cr pairs at 4.53 Å, all at 4.60 Å and none at 6.79 Å", "energy_meV_per_magnetic_atom": 7.9}]}, "ground_state": {"method": "r²SCAN", "program": "dft", "energy_above_hull_meV_per_atom": 19}, "notes_on_the_results": {"notes": ["By their coarse meshes of k-points, the list's energies can be several meV off.", "The magnetic order is undecided, since the lowest states are too close to rank with confidence. One of them has opposed spins and no net moment, and the values are for another. The pairs that S bridges at over 140° are Cr–S–Cr at 4.53 Å (140°) and 4.60 Å (141°).", "This is the lowest state found from 19 collinear starts. The list's distances and energies, per Cr, are from rougher runs with fewer k-points, on the structure relaxed from parallel spins. With the two compared states relaxed and with the full k-points, the best other state lies 0.1 meV per Cr higher. The gap depends on the order: in r²SCAN and on the same k-points, another state, with opposed spins and no net moment, has a gap that is 0.23 eV wider. The list leaves out further states, from +3.9 up.", "Without a U, the gap in r²SCAN of a compound with moments on an open d shell can be several times too narrow."]}}